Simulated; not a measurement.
{"step": "CH3CHCHN(CH3)CH3* → N(CH3)2* + CH3CHCH*", "face": "NiSi(010)", "about": "Part of a network of reactions for the thermal atomic layer deposition of NiSi on itself. The slab was cut from the crystal at rev-vdW-DF2's lattice (a = 5.156, b = 3.364, c = 5.600 Å), and is 6.7 Å thick, with its lowest 40% of atoms held and Ni and Si outermost. In rev-vdW-DF2 its surface energy is 16% above that of the lowest face that was tried, (111), at chemical potentials midway between those of the film's equilibria with its two neighbouring solids. In rev-vdW-DF2's tests of this slab with Cl, CO and an adatom, a finer k-mesh than the energies' moved an energy of adsorption by up to 0.01 eV (0.9%), a wider cell (where the site was the same) by 0.05 eV (3.9%), and more held layers by 0.03 eV (2.3%), where the percentages are of those energies' mean size. Large adsorbates in the wide cell also shift the top atoms sideways, by up to 0.5 Å, which those tests don't cover. ", "method": "Plane-wave PAW DFT in our DFT code. rev-vdW-DF2 made the structures and vibrations, from starts that learned potentials proposed, and r²SCAN+rVV10, optB88-vdW and RPBE are single points on those structures. optB88-vdW is close kin to rev-vdW-DF2, so their agreement shows little, and RPBE has no dispersion, so it binds large fragments too weakly. A star marks what is adsorbed. Each fragment is alone in its cell on a clean face, where a film that grows is crowded and rough. Energies are electronic, with no zero-point energy unless they say so. The slab is Ni40Si40, with its lowest 32 atoms held, in a cell of 1.16 nm² by 25 Å, with a dipole correction. Its k-mesh is 2×2 shifted for structures and 3×3 shifted for energies, which are extrapolated from a Gaussian smearing of 0.2 eV. Each energy had a search for lower electronic states. rev-vdW-DF2's also tested for a magnet, and the other methods have spin only where it found one. Wavenumbers are with the slab held still, so by the reduced mass the stretch of a bond to one of its atoms is too low, by up to about half where that atom is much the lighter. Reactants and products are each at their lowest found, and apart, from runs that aren't among those timed here. Free molecules and solids were relaxed in rev-vdW-DF2 too, in cells and meshes of their own, and each method has one cutoff for them and the slab. Atoms count as bonded within 1.22 times the sum of their covalent radii plus 0.1 Å, and hollows of different stacking aren't told apart.", "search": "The learned potential PET-MAD began 18 scans and 40 guesses with the bonds half made, and refined the lowest, which it also tried at 24 other places. Another learned potential climbed from 32 copies of the lowest tops. DFT tried 3 of the lowest paths, and a lower one may exist. Moves between sites and conformers are taken to be faster than the step. One calculator jumped between all these structures, which is the likely cause of any warning on its trajectory's energy.", "known_errors": ["Against 15 barriers of small molecules on Ru, Rh, Ir and NiAl, derived from measurements (three are those of functionals that match molecular beams, one of them RPBE), the mean absolute error was 0.41 eV (46% of the mean size) in rev-vdW-DF2, 0.50 (55%) in r²SCAN+rVV10, 0.35 (39%) in optB88-vdW and 0.16 (18%) in RPBE. On average rev-vdW-DF2 put the 7 from the gas 0.56 eV (77%) too low, the 5 splittings on the surface 0.29 eV (31%) too low and the 3 recombinations 0.28 eV (22%) too high. In rev-vdW-DF2, 29 differences between them of over 0.2 eV (0.87 on average) were 58% off, and 86% had the right sign. So rev-vdW-DF2 missed our pass mark (0.2 eV and 25%, with differences under 50% off and 85% right in sign). RPBE met it. Trends between faces are barely tested. No measured case had a halogen, a precursor or a large ligand, or was on Mo or a silicide.", "A random 162 steps were searched again on PET-MAD alone, about three times as hard and from another seed. In rev-vdW-DF2 its top was over 0.1 eV lower (about 14% of a typical barrier) in 24, and that much higher in 11. Only 10 of the lower ones were converged saddles that lead to the products, and those were at most 0.5 eV lower.", "As a test of the program alone, VASP made r²SCAN+rVV10 single points on the same structures for 1099 steps of smaller fragments without spin. Its barriers differed from our DFT code's by a mean 0.004 eV (0.6% of their mean size), and by at most 0.03."], "outcome": "The top is a saddle that was converged on DFT's forces, with a negative curvature along its mode. DFT relaxations from its two sides gave the structures before and after it. Those could stop at 0.05 eV/Å, so either may be a shelf and no true minimum.", "top_above_the_reactants_eV": {"rev-vdW-DF2": 0.76, "r²SCAN+rVV10": 0.78, "optB88-vdW": 0.72, "RPBE": 0.76, "range": "0.06 eV, 8% of their mean size (0.06 eV without RPBE)"}, "top_above_the_free_molecule_eV": {"rev-vdW-DF2": -1.21, "r²SCAN+rVV10": -1.6, "optB88-vdW": -1.25, "RPBE": 0.34, "range": "1.94 eV, 176% of their mean size (0.39 eV without RPBE)", "signs": "differ, but only by RPBE's"}, "reaction_energy_eV": {"rev-vdW-DF2": -0.52, "r²SCAN+rVV10": -0.62, "optB88-vdW": -0.5, "RPBE": -0.53, "range": "0.12 eV, 22% of their mean size (0.12 eV without RPBE)", "signs": "agree"}, "rates": {"about": "By transition-state theory, at kT/h over the highest in free energy of the top and the two sides, with no tunnelling, diffusion or count of equivalent paths. Where two fragments meet, a constant is per site, and is to be multiplied by both coverages. The adsorbate's atoms vibrate harmonically on a rigid slab, with imaginary modes and those under 50 cm⁻¹ raised to that, which understates the entropy of what is loosely bound.", "°C": [200, 300, 400], "forward": {"rev-vdW-DF2_zero_point_change_to_the_top_eV": -0.16, "rev-vdW-DF2_prefactor_over_the_top_at_300_°C_per_s": "4.8e+13", "log10_rate_constant_per_s": {"rev-vdW-DF2": [7.2, 8.5, 9.3], "r²SCAN+rVV10": [6.9, 8.2, 9.1], "optB88-vdW": [7.6, 8.8, 9.6], "RPBE": [7.2, 8.4, 9.3], "range": [0.7, 0.6, 0.5], "range_without_RPBE": [0.7, 0.6, 0.5]}}, "backward": {"rev-vdW-DF2_zero_point_change_to_the_top_eV": -0.03, "rev-vdW-DF2_prefactor_over_the_top_at_300_°C_per_s": "7.9e+12", "log10_rate_constant_per_s": {"rev-vdW-DF2": [-0.4, 2.0, 3.6], "r²SCAN+rVV10": [-1.7, 0.8, 2.6], "optB88-vdW": [0.1, 2.4, 4.0], "RPBE": [-0.5, 1.9, 3.5], "range": [1.8, 1.6, 1.4], "range_without_RPBE": [1.8, 1.6, 1.4]}}, "from_the_gas": {"about": "Of an ideal gas that is trapped at every collision, and then either leaves or takes this step, on 15 sites a nm².", "collisions_per_site_and_s_at_10_Pa": [8800.0, 8000.0, 7300.0], "log10_chance_per_collision": {"rev-vdW-DF2": [0.0, 0.0, 0.0], "r²SCAN+rVV10": [0.0, 0.0, 0.0], "optB88-vdW": [0.0, 0.0, 0.0], "RPBE": [-8.8, -8.2, -7.7], "range": [8.8, 8.2, 7.7], "range_without_RPBE": [0.0, 0.0, 0.0]}}}, "in_rev-vdW-DF2": {"apart": {"CH3CHCHN(CH3)CH3*": "C to 1 Si (×2); N to 1 Ni", "N(CH3)2*": "N to 2 Si", "CH3CHCH*": "C to 1 Ni and 2 Si; C to 1 Si"}, "along_the_path": {"before": {"eV_against_the_top_on_the_structures_mesh": -0.55, "parting_C7–N9_Å": 1.55, "bonded": "C to 1 Si (×2); N to 1 Si"}, "top": {"eV_against_the_top_on_the_structures_mesh": 0.0, "parting_C7–N9_Å": 2.26, "bonded": "C to 1 Si (×2); N to 1 Si"}, "after": {"eV_against_the_top_on_the_structures_mesh": -0.64, "parting_C7–N9_Å": 3.8, "bonded": "C to 1 Si; C to 1 Ni and 1 Si; N to 1 Si"}}, "at_the_top": {"bonds_to_the_slab_Å": {"C5–Si(s)": [2.04], "C7–Si(s)": [1.87], "N9–Si(s)": [1.88]}, "own_bonds_Å": {"C1–C5": 1.53, "C5–H6": 1.15, "C5–C7": 1.47, "N9–C10": 1.47, "N9–C14": 1.47}, "bader_charge_e": -1.52, "bader_charges_e": {"C1": 0.03, "C5": -0.47, "C7": -0.61, "N9": -1.21, "C10": 0.3, "C14": 0.3}, "work_function_eV": {"clean": 5.01, "with_it": 3.95}, "largest_move_of_a_slab_atom_Å": 0.19, "wavenumbers_cm-1": "256i 60 109 142 167 188 195 219 240 262 281 290 312 368 424 482 641 813 877 879 933 1009 1011 1029 1060 1102 1111 1117 1188 1200 1256 1352 1370 1386 1394 1417 1425 1435 1436 1442 2359 2818 2905 2917 2925 2968 2971 2978 2991 3001 3009", "structure_Å": "C1 0.00 0.00 3.04; H2 -0.89 -0.62 3.23; H3 0.87 -0.67 3.03; H4 0.12 0.71 3.88; C5 -0.14 0.73 1.70; H6 0.84 1.30 1.53; C7 -1.23 1.70 1.57; H8 -1.87 1.81 2.46; N9 -0.47 3.82 1.80; C10 -1.65 4.45 2.39; H11 -2.52 4.35 1.71; H12 -1.49 5.53 2.57; H13 -1.90 3.96 3.35; C14 0.63 3.76 2.79; H15 0.95 4.77 3.09; H16 1.50 3.24 2.35; H17 0.28 3.22 3.68; Si(s) 0.04 -0.42 0.03; Si(s) -2.08 2.05 -0.06; Si(s) 0.08 4.46 0.13"}}, "notes": ["No barrier was sought between the gas and its adsorbed state."], "run_times": ["a search for a fragment's poses with the learned potential PET-MAD (97 atoms): 924 s on 16 vCPUs (AMD EPYC).", "a search for a step's saddles with the learned potential PET-MAD (97 atoms): 619 s on 16 vCPUs (AMD EPYC).", "rev-vdW-DF2 search for a saddle and its ends in our DFT code, with the learned potential PET-MAD choosing the steps, 2 runs (97 atoms): 1,024 to 1,780 s each on 16 vCPUs (AMD EPYC, Intel Xeon).", "rev-vdW-DF2 relaxation of a slab in our DFT code (80 atoms): 40 s on 16 vCPUs (Intel Xeon).", "rev-vdW-DF2 single point on a slab in our DFT code, with a search for lower electronic states, 3 runs (80 to 97 atoms): 38 to 799 s each on 16 vCPUs (Intel Xeon).", "r²SCAN+rVV10 single point on a slab in our DFT code, with a search for lower electronic states, 2 runs (80 to 97 atoms): 256 to 477 s each on 16 vCPUs (Intel Xeon).", "optB88-vdW single point on a slab in our DFT code, with a search for lower electronic states, 2 runs (80 to 97 atoms): 35 to 76 s each on 16 vCPUs (AMD EPYC).", "RPBE single point on a slab in our DFT code, with a search for lower electronic states, 2 runs (80 to 97 atoms): 28 to 36 s each on 16 vCPUs (AMD EPYC).", "searches for saddles and their ends with a learned potential, and not DFT (97 atoms): 18 s on one shared H100.", "rev-vdW-DF2 force constants of an adsorbate by finite differences in our DFT code, 3 runs (97 atoms): 515 to 902 s each on 16 vCPUs (AMD EPYC)."]}